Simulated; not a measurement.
{"title": "A matched pair for the selective deposition of Si: SiH₃Cl, with no inhibitor, on bare Si and on HfO₂", "precursor": "SiH₃Cl [chlorosilane]", "series": ["Selective deposition: each precursor, with no inhibitor, on two surfaces. The first is bare Si(100), with buckled dimers (p(2×2)), and the second is amorphous HfO₂ with 6.7 OH per nm²", "Selective deposition: SiH₃Cl [chlorosilane], with no inhibitor, on two surfaces. The first is bare Si(100), with buckled dimers (p(2×2)), and the second is each member in turn"], "method": "Plane-wave PAW DFT, on periodic slabs. Learned potentials quenched any glass and proposed the poses and paths, and r²SCAN+rVV10 refined the lowest, so it gives the structures, bond lengths and charges. The other functionals' energies are single points on those structures, with hybrids only where the slab has a gap. A lower pose or path may exist, and only a few sorts of first reaction were searched.", "known_errors": "Such calculations failed our test of whether they predict a measured selectivity. A kinetic rule, which we fixed beforehand, turned their energies into a call of growth on one surface, on the other, or with no selectivity. It was right for 22 of 50 published cases (44%), where always saying “no selectivity” is right for 25. Of the 25 selective cases it got 6 and had 3 backwards, and it called 9 of the other 25 selective. Where all the functionals agreed it was right for 19 of 38. On 24 further cases it got 11, as does that same guess. This tests the slabs, the energies and that rule together, and says nothing of any one energy's accuracy. The simpler comparisons of rates that are given here weren't tested themselves, and neither they nor the methods' agreement should be read as a forecast of whether or where a film grows. Each surface is one small, ideal patch, which is taken to stay as it is. A rate is that of the most reactive site that was found, however scarce, so a face with few such sites can seem as reactive as one with many. Steps, grain boundaries, dirt, later reactions, the precursor's decomposition in the gas and the growth of nuclei are left out, so a ratio of first steps' rates isn't a film's selectivity. This method's transition states missed our check against measurements: r²SCAN+rVV10 put 18 of 19, mostly of small molecules on silicon and metals, lower against the gas than experiments do, and was off by 0.38 eV on average (76% of their mean size, or 3.7 decades in a rate at 250 °C), and rev-vdW-DF2 by 0.30 eV (59%). A second check judged r²SCAN+rVV10's mean errors by pass marks that we fixed beforehand. Its measurements are mostly of small molecules, and its desorptions mostly of weakly bound ones, near 200 K. The 55 free-energy barriers to desorption from metals were 22% off, mostly too high, which passes, but is no better than guessing one value for all (rev-vdW-DF2 was 30% off, mostly too low, and misses). Without Au and Ag r²SCAN+rVV10's error is 32%, which would miss. The 31 on bare oxides and graphite were 18% off, which passes (rev-vdW-DF2 was 29% off, and misses). The 20 prefactors of desorption were 1.5 decades off, mostly too high, which only just passes, but is no better than guessing one value for all. The 16 free-energy barriers to a first reaction on metals were 26% off, mostly too low, which misses (rev-vdW-DF2 was 26% off, mostly too low, and misses). The 14 free-energy barriers to a layer's decomposition on metals were 51% off, mostly too high, which misses, and is no better than guessing one value for all (rev-vdW-DF2 was 50% off, and misses). The worst was four times too high, in a perfect layer that left its fragments no free site, and 3 more layers gave no value. The 10 chances that a precursor reacts at a collision were 4.2 decades off, too high in 8, which misses, and is no better than guessing one value for all (rev-vdW-DF2 was 4.0 decades off, too high in 8, and misses). About half of those references are our estimates from the dose that saturates a face, whereas the calculation is for its best site. The 12 chances that H₂ or CH₄ reacts at a collision with a metal were 1.6 decades off, too high in 12, which passes (rev-vdW-DF2 was 1.0 decades off, too high in 10, and passes). The 43 full layers' densities were 27% off, which misses. On metals the outcome was right for 42 of 43 molecules that react on heating, and 18 of 27 that leave whole, which misses. Another 5 of its slowest cases hadn't ended. No rate was checked for a precursor of Mo, Ru or Hf, on a native oxide, or for any precursor on a layer.", "definitions": "Energies are electronic ones, in eV, with no zero-point term. A binding energy, a top and a reaction energy count from the surface and the molecule apart, and are negative where they lie lower. A reaction's top is its highest saddle, or what stands in for one, and its products may lie higher still. Its barrier is that top above the whole molecule's bound state, as it's given. No barrier was searched between that state and the gas or a path's start, so the desorption barrier is taken as the binding's size. A reaction's values are those of the site where its path was followed, and its product may lie lower at another. A table of the fastest reaction's rates takes each method's own fastest at each temperature. Where an earlier saddle is given, though, it does lie between the gas and the bound state, and the top is the highest after it. A star marks what is bound to the surface, and ·H a molecule or ligand that has taken up a hydrogen.", "rates": {"about": "Rates are by transition-state theory, from each named method's energies on r²SCAN+rVV10's structures, with a value for each temperature. The spread is the range of the methods' logarithms. rev-vdW-DF2 and optB88-vdW are close kin, so their agreement shows little. Gases are ideal, with their translation, rigid rotation, symmetry number and spin. Calculated vibrations are r²SCAN+rVV10's harmonic ones, of the whole molecule and of the surface's light atoms that it engages. A small imaginary one counts as real, and any under 50 cm⁻¹ is raised to that. Estimated vibrations come from a rule of ours, which turns a gas's rigid motions into soft vibrations and is fitted to calculated ones, so their prefactors are only typical ones. On 919 calculated states, most of them outside that fit, it misses the free energy's thermal part by 12% on average (about 13-fold in a rate at 280 °C), and by far more with bulky ligands, so it's shifted to match a like calculated state where there is one. Every site is taken to cover 0.2 nm², to match the calculated one, to ignore its neighbours and to trap each molecule that strikes it while it's empty. Desorption follows from that by detailed balance. Where an earlier saddle lies between the gas and the bound molecule, desorption has to cross that too. “At once” marks a constant over kT/h, about 10¹³ s⁻¹, where this theory fails and no spread is given. A reaction's rate is how fast an unreacted site is converted for good, if that were its only reaction. A product can fall back until its by-product leaves, or until a further step uses it up, which is assumed to take a second. Only the time that a site spends unreacted is counted, so a rate can exceed that step's. The rate includes the wait for a molecule, so it can't exceed the collisions, and methods that all reach that limit may still differ on the barrier. Tunnelling, other conformers and a weakly bound molecule's free gliding are left out, so the spread isn't the whole error. These are single steps on an ideal face, and not rates of growth.", "celsius": [400, 500, 600], "pressures_Pa": {"precursor": 10}}, "surfaces": {"bare Si": {"is": "bare Si(100), with buckled dimers (p(2×2))", "note": "The p(2×2) buckling stands in for the real face's closely related c(4×2).", "slab's_band_edges_from_the_vacuum_eV": {"r²SCAN+rVV10": {"highest_filled": -5.35, "lowest_empty": -4.9}, "HSE06-D3(BJ)": {"highest_filled": -5.51, "lowest_empty": -4.7}}}, "HfO₂": {"is": "amorphous HfO₂ with 6.7 OH per nm²", "note": "This is one patch of 1.2 nm² of one glass, whose sites differ from each other and from other patches'.", "slab's_band_edges_from_the_vacuum_eV": {"r²SCAN+rVV10": {"highest_filled": -5.69, "lowest_empty": -1.4}, "HSE06-D3(BJ)": {"highest_filled": -6.39, "lowest_empty": -1.07}}}}, "precursor_on_the_clean_surfaces": {"bare Si": {"cell": "1.18 nm², 72 atoms before the gas, 2×2 k-points and 510 eV", "doubts": ["Scissions were searched for within a row of dimers. One across the trough between two rows is given only if a pose fell that way, and its top might be lower, as one molecule's was by 0.25 eV."], "whole_molecule": {"held_by": "1 bond between its Cl and the face's Si", "shortest_distances_Å": {"its Cl to the face's Si": 2.62}, "binding_energy_eV": {"r²SCAN+rVV10": -0.48, "rev-vdW-DF2": -0.47, "optB88-vdW": -0.54, "HSE06-D3(BJ)": -0.62, "spread": "0.15 eV (31%)"}, "vibrations": "calculated", "desorption": {"log10_prefactor_per_second_at_500_C": 14.8, "log10_rate_constant_per_second": {"r²SCAN+rVV10": [12.5, 12.8, 13.0], "rev-vdW-DF2": [12.5, 12.8, 13.1], "optB88-vdW": [12.0, 12.4, 12.6], "HSE06-D3(BJ)": [11.4, 11.9, 12.2], "spread": [1.1, 0.9, 0.9]}}}, "fastest_reaction_by_r²SCAN+rVV10_at_500_C": {"equation": "SiH₃Cl → SiH₃* + Cl* (one of its paths)", "sort": "scission of its Si–Cl bond", "lengths_at_its_top_Å": {"Si–Cl, parting": 2.23, "Si–Si, forming": 2.92, "Cl–Si, forming": 2.32}, "barrier_eV": {"r²SCAN+rVV10": 0.16, "rev-vdW-DF2": 0.21, "optB88-vdW": 0.24, "HSE06-D3(BJ)": 0.17, "spread": "0.08 eV (50%)"}, "top_eV": {"r²SCAN+rVV10": -0.32, "rev-vdW-DF2": -0.27, "optB88-vdW": -0.3, "HSE06-D3(BJ)": -0.45, "spread": "0.18 eV (56%)"}, "reaction_energy_eV": {"r²SCAN+rVV10": -2.34, "rev-vdW-DF2": -2.15, "optB88-vdW": -2.24, "HSE06-D3(BJ)": -2.44, "spread": "0.29 eV (12%)"}, "vibrations": "calculated and estimated", "log10_prefactor_per_second_at_500_C": 11.8}, "log10_rate_of_the_fastest_reaction_per_site_per_second": {"r²SCAN+rVV10": [2.6, 2.3, 1.8], "rev-vdW-DF2": [2.2, 1.9, 0.8], "optB88-vdW": [2.5, 2.2, 1.3], "HSE06-D3(BJ)": [3.5, 3.1, 2.4], "spread": [1.3, 1.2, 1.6]}, "other_reactions": [{"equation": "SiH₃Cl → SiH₃* + Cl* (one of its paths)", "r²SCAN+rVV10": {"top_eV": -0.32, "reaction_energy_eV": -2.34}}]}, "HfO₂": {"cell": "1.19 nm², 105 atoms before the gas, 1×1 k-points and 540 eV", "whole_molecule": {"held_by": "1 bond between its Si and the face's O and 1 hydrogen bond between its Cl and the face's H", "shortest_distances_Å": {"its Si to the face's O": 1.83, "its Cl to the face's H": 1.96}, "its_most_stretched_bond": "Si–Cl, by 15%", "bader_charge_of_the_bound_molecule_e": 0.03, "binding_energy_eV": {"r²SCAN+rVV10": -0.68, "rev-vdW-DF2": -0.51, "optB88-vdW": -0.57, "HSE06-D3(BJ)": -0.82, "ωB97M-V": -0.62, "spread": "0.31 eV (46%)"}, "vibrations": "calculated", "desorption": {"log10_prefactor_per_second_at_500_C": 14.2, "log10_rate_constant_per_second": {"r²SCAN+rVV10": [11.4, 11.7, 12.0], "rev-vdW-DF2": [12.0, 12.3, 12.5], "optB88-vdW": [12.4, 12.6, 12.8], "HSE06-D3(BJ)": [11.1, 11.5, 11.8], "ωB97M-V": [12.0, 12.3, 12.5], "spread": [1.3, 1.1, 1.0]}}}, "fastest_reaction_by_r²SCAN+rVV10_at_500_C": {"equation": "O–H* + SiH₃Cl → O–SiH₃* + HCl", "doubts": ["Its top is the highest structure on the lowest way through all that DFT's search calculated, and may be no true saddle.", "Some of these results are doubtful; see the notes after them."], "sort": "exchange of its Cl with the face's O–H", "lengths_at_its_top_Å": {"O–H, parting": 0.97, "Si–Cl, parting": 2.1, "H–Cl, forming": 2.89, "Si–O, forming": 2.45}, "barrier_eV": {"r²SCAN+rVV10": 0.33, "rev-vdW-DF2": 0.28, "optB88-vdW": 0.25, "HSE06-D3(BJ)": 0.37, "ωB97M-V": 0.27, "spread": "0.12 eV (36%)"}, "top_eV": {"r²SCAN+rVV10": -0.35, "rev-vdW-DF2": -0.23, "optB88-vdW": -0.32, "HSE06-D3(BJ)": -0.44, "ωB97M-V": -0.35, "spread": "0.21 eV (60%)"}, "reaction_energy_with_the_by_product_in_the_gas_eV": {"r²SCAN+rVV10": -0.13, "rev-vdW-DF2": -0.08, "optB88-vdW": -0.14, "HSE06-D3(BJ)": -0.16, "ωB97M-V": -0.16, "spread": "0.08 eV (62%)"}, "the_same_with_the_product_settled_to_a_lower_form_which_the_rates_do_not_use_eV": {"r²SCAN+rVV10": -0.3, "rev-vdW-DF2": -0.27, "optB88-vdW": -0.33, "HSE06-D3(BJ)": -0.34, "ωB97M-V": -0.33, "spread": "0.07 eV (23%)"}, "desorption_barrier_of_the_by_product_eV": {"r²SCAN+rVV10": 0.39, "rev-vdW-DF2": 0.33, "optB88-vdW": 0.36, "HSE06-D3(BJ)": 0.37, "ωB97M-V": 0.26, "spread": "0.13 eV (33%)"}, "vibrations": "calculated", "log10_prefactor_per_second_at_500_C": 13.9, "notes_on_the_results": {"doubts": ["An approximate top stands in for its transition state, so its rate is rough."]}}, "log10_rate_of_the_fastest_reaction_per_site_per_second": {"r²SCAN+rVV10": [2.8, 2.6, 2.4], "rev-vdW-DF2": [2.0, 1.9, 1.8], "optB88-vdW": [2.6, 2.5, 2.3], "HSE06-D3(BJ)": [3.5, 3.2, 3.0], "ωB97M-V": [2.8, 2.6, 2.5], "spread": [1.5, 1.3, 1.2]}, "other_reactions": [{"equation": "SiH₃Cl → SiH₃* + Cl* (one of its paths)", "doubts": ["Some of these results are doubtful; see the notes after them."], "r²SCAN+rVV10": {"earlier_saddle_on_the_way_to_the_bound_molecule_eV": -0.34, "top_eV": -0.6, "reaction_energy_eV": -1.53}, "notes_on_the_results": {"doubts": ["At 500 °C its product mostly falls back.", "Its path starts from a form in which the molecule has made a five-fold adduct. The one way there that DFT traced has a saddle above the rest of its path, at about -0.34 eV in r²SCAN+rVV10. The bound molecule lies behind that too, so it counts in the rate from the gas, but not in the barrier from there. Another way might be lower."]}}, {"equation": "SiH₃Cl → SiH₃* + Cl* (one of its paths)", "doubts": ["Some of these results are doubtful; see the notes after them."], "r²SCAN+rVV10": {"top_eV": -0.1, "reaction_energy_eV": -1.57}, "notes_on_the_results": {"doubts": ["At 500 °C its product mostly falls back.", "Its reaction energy is that of a lower form of the product, to which no way was calculated."]}}]}}, "comparison": {"about": "These are calculated steps on ideal slabs, and no forecast of whether or where a film grows, even where the methods agree. A rule that we built on such steps called 22 of 50 published cases of selective deposition rightly (44%), where always saying “no selectivity” gets 25. What follows comes from the same states as the rates above. The precursor's uptake is how often an empty site gains it for at least a second. Where the bound molecule stays that long, every collision is assumed to count, less any that a calculated saddle before that state turns back. Otherwise it's the collisions times the chance of its likeliest reaction that leaves its central atom there. It has a range where a product can fall back or carry that atom off, or where the whole molecule, if it ignored its neighbours, would fill most sites but leaves within a second, as the further step that uses that state up takes a second or no time. Where r²SCAN+rVV10 has a by-product leave within that second, its calculated exit is the further step, and gives no range.", "log10_of_the_precursor's_uptake_on_bare Si_over_that_on_HfO₂": {"r²SCAN+rVV10": [-0.2, -0.2, -0.7], "rev-vdW-DF2": [0.2, 0.0, "-1.0 to 0.1"], "optB88-vdW": [-0.2, -0.3, -1.0], "HSE06-D3(BJ)": [0.0, -0.1, -0.6], "spread": [0.4, 0.3, 1.1]}, "at_500_C": "By r²SCAN+rVV10, on bare Si the precursor is taken up by reacting (SiH₃Cl → SiH₃* + Cl* (one of its paths)), at about 10^2 s⁻¹. On HfO₂ the precursor is taken up by reacting (O–H* + SiH₃Cl → O–SiH₃* + HCl), at very roughly 10^3 s⁻¹. On HfO₂ the top is approximate, so the rate is rough. Its calculated uptake is within tenfold on the two by all 4 methods. It's over 1 s⁻¹ on both by all 4 methods."}, "run_times": {"about": "Measured hours of all the calculations that this pair draws on, most of which other records share. A card is a GPU.", "programs": ["dft", "dft", "PET-MAD-S 1.6.0", "simple-dftd3 1.7"], "r²SCAN+rVV10": {"core_hours": 171.07}, "rev-vdW-DF2": {"core_hours": 13.94}, "optB88-vdW": {"core_hours": 12.69}, "HSE06-D3(BJ)": {"core_hours": 97.85, "card_hours": 0.01}, "ωB97M-V": {"core_hours": 246.43, "card_hours": 0.01}, "searches, and other runs": {"core_hours": 98.55, "card_hours": 0.13}}}